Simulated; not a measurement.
{"subject": "A step of wet etching: the Si–As bond of Si(OH)₃–AsH₂, attacked in water by H₂O₂, as an oxidant, with 3 further water molecules", "context": "The cluster is a free molecule that stands for one site of arsenic-doped silicon, with no lattice to hold it. The etchant is met in peroxide baths. Clusters and etchants are crossed systematically, so this needn't be a workable etch, and one step's rate isn't a film's etch rate.", "cluster_smiles": "O[Si:1](O)(O)[AsH2:2]", "etchant_smiles": "[OH:3][OH:4]", "numbered_atoms": "1 is the centre, 2 leaves it, and 3 or an atom like it attacks, and parts from 4. Protons on N, O, S and halogens are free to move, so the names are of the starting forms.", "total_charge": 0, "method": {"search": "A learned potential (OrbMol-v2), with a correction for the solvent that we fitted to DFT, searched at random for the complexes, intermediates and saddles, with protons passing directly or by way of the other molecules. It kept only paths on which the named etchant breaks the named bond, though a water may bind the centre too, and which leave the cluster's other bonds whole. So an attack by another of the molecules, on another bond or on a capping group may be faster. Most of that search ran on a quicker network that we taught to copy the potential, which then refined the lowest. All structures are closed shells, so no path by way of radicals, or of the solid's own electrons and holes, was searched.", "structures_and_vibrations": "B3LYP-D4 in PySCF, in a C-PCM continuum of water with SMD's radii (but at least 2 Å for metals), then converged the lowest candidates, followed each saddle downhill to both its ends by relaxations in short steps, and gave the vibrations, by differences of its forces. Its basis is def2-SVP on H to F, and def2-TZVP on heavier atoms without the main groups' f functions, with diffuse functions on N, chalcogens and halogens. Every structure, vibration and energy here is from DFT or beyond. ", "energies": "Final energies are single points by PySCF, in the def2-TZVPD basis with density fitting, in SMD's continuum of water at 25 °C, with SMD18's radii for Br and I and at least 2 Å for each metal. Elements past Kr have def2's scalar-relativistic core potentials, and there is no other relativity, no spin–orbit coupling and no counterpoise correction. The second continuum is C-PCM, with 1.2 times the van der Waals radii (1.32 Å for H, and at least 2.4 Å for metals) and no surface tensions. The values in a vacuum are on the same structures. There most ions with two or more negative charges don't bind their last electrons, which only the basis holds in. CCSD(T) is a composite estimate of its basis limit in a vacuum, with ωB97M-V's solvation energy added: Hartree–Fock in quadruple zeta, MP2's correlation extrapolated from triple and quadruple zeta (both by PySCF), and Psi4's DLPNO-CCSD(T) less its local MP2 in triple zeta, with its normal cut-offs, but for a tight one on pairs and looser ones on triples. The bases are jun-cc-pV(n+d)Z for H, B to F and Al to Cl, cc-pwCVnZ for the d block, and aug-cc-pwCVnZ less its highest diffuse shell for the heavier p block, with core potentials from Cu on. The d block's outer cores and the heavier p block's d shells are correlated, and other cores are frozen. On 14 small reactions of ours, the local approximation was 0.014 eV (0.6% of their mean size) from canonical CCSD(T) on average, and at most 0.04 eV (3%), and bound every complex a little too weakly.", "charges_and_bond_orders": "Charges, Wiberg's bond orders (both in intrinsic atomic orbitals) and frontier levels are ωB97M-V's in SMD. Atoms are numbered by their lines in that point's own structure, and angles are in degrees.", "free_energies": "A free energy adds to each method's energy the zero-point and thermal terms of a rigid rotor and harmonic oscillator, with Grimme's free-rotor entropy for soft modes, at 1 mol/L. Each state is the lowest arrangement that was found for it, with no symmetry number or entropy of conformers, so values are for one bond. Changes of conformer and of hydrogen bonds, the moves of protons away from an intermediate's centre or within the reactants' and products' complexes, and a metal's uptake of water are all taken to be fast.", "barriers_and_rates": "The barrier is the largest rise in free energy along the path, from the separate reactants, their complex, or any intermediate that is reached before that rise's top. B3LYP-D4, with estimated thermal terms, judges which minima off the path are so reached. But where such a minimum seemed deep enough to raise the barrier, and its way in lay within about 30 kJ/mol of that top, ωB97M-V at 25 °C settles it for all methods. Every method's barrier is along the path that is lowest by ωB97M-V, which needn't be its own lowest. Rates are Eyring's, with no tunnelling or recrossing. The continuum is that of pure water at 25 °C at every temperature, which is a rough stand-in for a hot or concentrated bath, and its own entropy is counted in the energy. Bringing molecules together costs a gas's entropy here, so a barrier from the separate reactants probably grows too fast with temperature, by roughly 15 kJ/mol in 100 K, and these rates give no reliable activation energy."}, "known_errors": "These calculations missed their check against measurements, in every method. On 31 measured rates of molecules in water, ωB97M-V's barriers are 13 kJ/mol (17%) off on average, which is over a hundredfold in rate. It orders 49 of 53 clearly different pairs of molecules' rates rightly, but its differences are about as far off as the measured ones are large. Against 19 etch rates of Si, Ge and their compounds, each taken as one site's barrier, it's 27 kJ/mol (30%) off, and orders only 16 of 21 clear pairs rightly, so it doesn't predict selectivities. Its 22 activation energies are 30 kJ/mol (51%) too low on average. No molecule tested an oxidation, fluoride's attack on Si, or any bond of Si or Ge but Si–O, and nothing tested HfO₂, ZrO₂, a low-k film or any III–V compound but AlN. In our oxidations by peroxides, ωB97M-V is on average 14 kJ/mol (about 12% of the barrier) above CCSD(T) at 100 highest saddles whose O–O is over 1.7 Å, by up to 49, but on average level with it at 292 shorter ones. So a barrier with a long O–O is probably too high, and its choice between two mechanisms with unlike O–O lengths is unreliable. The products' complex is the lowest oxidised form that was found, which may lie further steps beyond the last saddle. In our own tests, three new searches in place of the one, with an earlier and less thorough way of following them up, moved 102 barriers by 4 kJ/mol (6%) on average, 13 of them by over 10, and by at most 26. Converging and vibrating the structures again in a triple-zeta basis on every atom moved 21 smaller cases' barriers by 1.2 kJ/mol (1.4%) on average, and by at most 4. The forces leave out the grid's response. Adding it, on a finer grid, moved 34 structures' free energies by 0.3 kJ/mol on average (0.4% of a typical barrier), and by at most 3.", "separate_reactants": {"about": "The zero of every level is the cluster alone at 1 mol/L, and the etchant together with its waters at 1 mol/L, each in the continuum.", "cluster": {"centre": "Si2", "centre's_charge": 1.63, "centre's_neighbours": [{"atoms": "Si2–As5", "group": "AsH₂, which leaves", "length_ang": 2.366, "bond_order": 0.91, "charge": -0.13}, {"atoms": "Si2–O1", "group": "OH", "length_ang": 1.647, "bond_order": 0.74, "charge": -0.92, "hydrogen_bonds_accepted": 0, "angle_from_the_leaving_atom": 111}, {"atoms": "Si2–O3", "group": "OH", "length_ang": 1.651, "bond_order": 0.73, "charge": -0.92, "hydrogen_bonds_accepted": 0, "angle_from_the_leaving_atom": 109}, {"atoms": "Si2–O4", "group": "OH", "length_ang": 1.643, "bond_order": 0.74, "charge": -0.91, "hydrogen_bonds_accepted": 0, "angle_from_the_leaving_atom": 117}], "highest_filled_eV": -9.223, "lowest_empty_eV": 0.701}, "etchant_with_its_waters": {"molecules": "H₂O₂ + 3 H₂O", "highest_filled_eV": -10.452}}, "mechanism": "oxidation in several steps", "lowest_path_found": [{"point": "the reactants' complex", "molecules": "AsSiH₅O₃ + H₂O₂ + 3 H₂O", "free_energy_at_25_C_kJ_per_mol": {"ωB97M-V": 17.8, "PBE0-D3(BJ)": 12.5, "r²SCAN-D4": 12.1, "LC-ωPBE-D3(BJ)": 17.7, "ωB97M-V in C-PCM": 19.4}, "energy_without_thermal_terms_by_ωB97M-V_kJ_per_mol": -43.3, "centre": "Si2", "centre's_charge": 1.63, "centre's_neighbours": [{"atoms": "Si2–As5", "group": "AsH₂, which leaves", "length_ang": 2.37, "bond_order": 0.89, "charge": -0.15}, {"atoms": "Si2–O1", "group": "OH", "length_ang": 1.648, "bond_order": 0.72, "charge": -0.9, "hydrogen_bonds_accepted": 1, "angle_from_the_leaving_atom": 109}, {"atoms": "Si2–O3", "group": "OH", "length_ang": 1.634, "bond_order": 0.77, "charge": -0.94, "hydrogen_bonds_accepted": 0, "angle_from_the_leaving_atom": 111}, {"atoms": "Si2–O4", "group": "OH", "length_ang": 1.649, "bond_order": 0.74, "charge": -0.91, "hydrogen_bonds_accepted": 0, "angle_from_the_leaving_atom": 115}]}, {"point": "saddle 1", "what": "Between the two ends of its descents, Si2–O7 forms and H17 moves from O7 to O9.", "unstable_mode_per_cm": "527i", "that_mode_mostly_changes": ["O9–H17", "O7–H17"], "free_energy_at_25_C_kJ_per_mol": {"ωB97M-V": 72.1, "PBE0-D3(BJ)": 66.7, "r²SCAN-D4": 57.4, "LC-ωPBE-D3(BJ)": 71.5, "ωB97M-V in C-PCM": 72.0}, "energy_without_thermal_terms_by_ωB97M-V_kJ_per_mol": 16.3, "note": "By ωB97M-V, with the thermal terms, it lies under a neighbouring minimum, and so is no barrier from that side.", "centre": "Si2", "centre's_charge": 1.58, "centre's_neighbours": [{"atoms": "Si2–As5", "group": "AsH₂, which leaves", "length_ang": 2.404, "bond_order": 0.84, "charge": -0.14}, {"atoms": "Si2–O1", "group": "OH", "length_ang": 1.686, "bond_order": 0.68, "charge": -0.88, "hydrogen_bonds_accepted": 1, "angle_from_the_leaving_atom": 119}, {"atoms": "Si2–O3", "group": "OH", "length_ang": 1.683, "bond_order": 0.69, "charge": -0.9, "hydrogen_bonds_accepted": 0, "angle_from_the_leaving_atom": 122}, {"atoms": "Si2–O4", "group": "OH", "length_ang": 1.719, "bond_order": 0.63, "charge": -0.95, "hydrogen_bonds_accepted": 0, "angle_from_the_leaving_atom": 98}, {"atoms": "Si2–O7", "group": "OH(O)", "length_ang": 1.973, "bond_order": 0.36, "charge": -0.44, "hydrogen_bonds_accepted": 0, "angle_from_the_leaving_atom": 82}], "other_changing_bonds": [{"atoms": "O7–H17", "length_ang": 1.201, "bond_order": 0.42}, {"atoms": "O9–H17", "length_ang": 1.217, "bond_order": 0.41}]}, {"point": "intermediate 1", "what": "an adduct", "molecules": "AsSiH₆O₅⁻ + H₃O⁺ + 2 H₂O", "free_energy_at_25_C_kJ_per_mol": {"ωB97M-V": 74.2, "PBE0-D3(BJ)": 67.4, "r²SCAN-D4": 56.5, "LC-ωPBE-D3(BJ)": 74.7, "ωB97M-V in C-PCM": 77.9}, "energy_without_thermal_terms_by_ωB97M-V_kJ_per_mol": 12.1, "centre": "Si2", "centre's_charge": 1.61, "centre's_neighbours": [{"atoms": "Si2–As5", "group": "AsH₂, which leaves", "length_ang": 2.418, "bond_order": 0.8, "charge": -0.18}, {"atoms": "Si2–O1", "group": "OH", "length_ang": 1.788, "bond_order": 0.5, "charge": -0.85, "hydrogen_bonds_accepted": 1, "angle_from_the_leaving_atom": 89}, {"atoms": "Si2–O3", "group": "OH", "length_ang": 1.692, "bond_order": 0.67, "charge": -0.88, "hydrogen_bonds_accepted": 1, "angle_from_the_leaving_atom": 119}, {"atoms": "Si2–O4", "group": "OH", "length_ang": 1.683, "bond_order": 0.7, "charge": -0.92, "hydrogen_bonds_accepted": 0, "angle_from_the_leaving_atom": 124}, {"atoms": "Si2–O7", "group": "O(O)", "length_ang": 1.802, "bond_order": 0.54, "charge": -0.58, "hydrogen_bonds_accepted": 0, "angle_from_the_leaving_atom": 84}]}, {"point": "saddle 2", "what": "Between the two ends of its descents, H22 moves from O10 to O1.", "unstable_mode_per_cm": "458i", "that_mode_mostly_changes": ["O1–H22", "O10–H22"], "free_energy_at_25_C_kJ_per_mol": {"ωB97M-V": 69.5, "PBE0-D3(BJ)": 62.7, "r²SCAN-D4": 51.9, "LC-ωPBE-D3(BJ)": 69.0, "ωB97M-V in C-PCM": 71.9}, "energy_without_thermal_terms_by_ωB97M-V_kJ_per_mol": 12.4, "note": "By ωB97M-V, with the thermal terms, it lies under a neighbouring minimum, and so is no barrier from that side.", "centre": "Si2", "centre's_charge": 1.6, "centre's_neighbours": [{"atoms": "Si2–As5", "group": "AsH₂, which leaves", "length_ang": 2.411, "bond_order": 0.81, "charge": -0.17}, {"atoms": "Si2–O1", "group": "OH", "length_ang": 1.821, "bond_order": 0.46, "charge": -0.81, "hydrogen_bonds_accepted": 1, "angle_from_the_leaving_atom": 89}, {"atoms": "Si2–O3", "group": "OH", "length_ang": 1.689, "bond_order": 0.67, "charge": -0.88, "hydrogen_bonds_accepted": 1, "angle_from_the_leaving_atom": 118}, {"atoms": "Si2–O4", "group": "OH", "length_ang": 1.679, "bond_order": 0.71, "charge": -0.92, "hydrogen_bonds_accepted": 0, "angle_from_the_leaving_atom": 124}, {"atoms": "Si2–O7", "group": "O(O)", "length_ang": 1.791, "bond_order": 0.55, "charge": -0.58, "hydrogen_bonds_accepted": 0, "angle_from_the_leaving_atom": 85}], "other_changing_bonds": [{"atoms": "O1–H22", "length_ang": 1.258, "bond_order": 0.37}, {"atoms": "O10–H22", "length_ang": 1.163, "bond_order": 0.46}]}, {"point": "intermediate 2", "what": "an adduct", "molecules": "AsSiH₇O₅ + 3 H₂O", "free_energy_at_25_C_kJ_per_mol": {"ωB97M-V": 57.5, "PBE0-D3(BJ)": 58.4, "r²SCAN-D4": 48.9, "LC-ωPBE-D3(BJ)": 60.1, "ωB97M-V in C-PCM": 58.8}, "energy_without_thermal_terms_by_ωB97M-V_kJ_per_mol": -2.9, "centre": "Si2", "centre's_charge": 1.58, "centre's_neighbours": [{"atoms": "Si2–As5", "group": "AsH₂, which leaves", "length_ang": 2.399, "bond_order": 0.85, "charge": -0.16}, {"atoms": "Si2–O1", "group": "OH₂", "length_ang": 1.912, "bond_order": 0.38, "charge": -0.72, "hydrogen_bonds_accepted": 0, "angle_from_the_leaving_atom": 89}, {"atoms": "Si2–O3", "group": "OH", "length_ang": 1.672, "bond_order": 0.72, "charge": -0.91, "hydrogen_bonds_accepted": 0, "angle_from_the_leaving_atom": 125}, {"atoms": "Si2–O4", "group": "OH", "length_ang": 1.683, "bond_order": 0.68, "charge": -0.88, "hydrogen_bonds_accepted": 1, "angle_from_the_leaving_atom": 118}, {"atoms": "Si2–O7", "group": "O(O)", "length_ang": 1.775, "bond_order": 0.57, "charge": -0.58, "hydrogen_bonds_accepted": 0, "angle_from_the_leaving_atom": 88}]}, {"point": "saddle 3", "what": "Between the two ends of its descents, As5–O7 forms, Si2–As5 breaks, O6–O7 breaks and H11 moves from O1 to O6.", "unstable_mode_per_cm": "340i", "that_mode_mostly_changes": ["O6–O7", "As5–O7"], "free_energy_at_25_C_kJ_per_mol": {"ωB97M-V": 96.6, "PBE0-D3(BJ)": 83.0, "r²SCAN-D4": 53.1, "LC-ωPBE-D3(BJ)": 110.3, "ωB97M-V in C-PCM": 91.6}, "energy_without_thermal_terms_by_ωB97M-V_kJ_per_mol": 37.6, "centre": "Si2", "centre's_charge": 1.67, "centre's_neighbours": [{"atoms": "Si2–As5", "group": "AsH₂, which leaves", "length_ang": 2.519, "bond_order": 0.66, "charge": -0.21}, {"atoms": "Si2–O1", "group": "OH₂", "length_ang": 1.832, "bond_order": 0.45, "charge": -0.72, "hydrogen_bonds_accepted": 0, "angle_from_the_leaving_atom": 172}, {"atoms": "Si2–O3", "group": "OH", "length_ang": 1.667, "bond_order": 0.71, "charge": -0.92, "hydrogen_bonds_accepted": 0, "angle_from_the_leaving_atom": 96}, {"atoms": "Si2–O4", "group": "OH", "length_ang": 1.666, "bond_order": 0.71, "charge": -0.92, "hydrogen_bonds_accepted": 0, "angle_from_the_leaving_atom": 95}, {"atoms": "Si2–O7", "group": "O(O)", "length_ang": 1.701, "bond_order": 0.67, "charge": -0.56, "hydrogen_bonds_accepted": 0, "angle_from_the_leaving_atom": 80}], "other_changing_bonds": [{"atoms": "As5–O7", "length_ang": 2.794, "bond_order": 0.12}, {"atoms": "O6–O7", "length_ang": 1.601, "bond_order": 0.85}]}, {"point": "the products' complex", "molecules": "AsSiH₅O₄ + 4 H₂O", "free_energy_at_25_C_kJ_per_mol": {"ωB97M-V": -385.0, "PBE0-D3(BJ)": -371.1, "r²SCAN-D4": -380.2, "LC-ωPBE-D3(BJ)": -377.0, "ωB97M-V in C-PCM": -379.3}, "energy_without_thermal_terms_by_ωB97M-V_kJ_per_mol": -447.6, "centre": "Si2", "centre's_charge": 1.92, "centre's_neighbours": [{"atoms": "Si2–As5", "group": "AsH₂(O), which leaves", "length_ang": 3.157, "bond_order": 0, "charge": 0.59}, {"atoms": "Si2–O1", "group": "OH", "length_ang": 1.633, "bond_order": 0.77, "charge": -0.95, "hydrogen_bonds_accepted": 0}, {"atoms": "Si2–O3", "group": "OH", "length_ang": 1.625, "bond_order": 0.78, "charge": -0.94, "hydrogen_bonds_accepted": 0}, {"atoms": "Si2–O4", "group": "OH", "length_ang": 1.642, "bond_order": 0.74, "charge": -0.92, "hydrogen_bonds_accepted": 0}, {"atoms": "Si2–O7", "group": "O(As)", "length_ang": 1.644, "bond_order": 0.72, "charge": -0.94, "hydrogen_bonds_accepted": 1}]}], "barrier": {"at_25_C_kJ_per_mol": {"ωB97M-V": 96.6, "PBE0-D3(BJ)": 83.0, "r²SCAN-D4": 57.4, "LC-ωPBE-D3(BJ)": 110.3, "ωB97M-V in C-PCM": 91.6}, "range_over_the_methods_kJ_per_mol": 52.9, "that_range_as_percent_of_ωB97M-V's_barrier": 55, "by_ωB97M-V_it_runs": "from the separate reactants to saddle 3", "its_parts_by_ωB97M-V_kJ_per_mol": {"energy_in_a_vacuum": -26.0, "the_continuum": 63.6, "zero_point_energy": 4.1, "thermal_enthalpy": -2.4, "minus_T_times_entropy": 57.3}, "the_same_rise_by_the_structures'_B3LYP-D4_kJ_per_mol": 85.4}, "rates": [{"celsius": 25, "barrier_by_ωB97M-V_kJ_per_mol": 96.6, "log10_of_the_rate_per_second_with_1_mol_per_L_of_etchant": {"ωB97M-V": -4.1, "PBE0-D3(BJ)": -1.7, "r²SCAN-D4": 2.7, "LC-ωPBE-D3(BJ)": -6.5, "ωB97M-V in C-PCM": -3.3}, "log10_of_the_dilute_rate_constant_from_the_separate_reactants_by_ωB97M-V_L_per_mol_s": -4.1}, {"celsius": 80, "barrier_by_ωB97M-V_kJ_per_mol": 107.8, "log10_of_the_rate_per_second_with_1_mol_per_L_of_etchant": {"ωB97M-V": -3.1, "PBE0-D3(BJ)": -1.1, "r²SCAN-D4": 2.7, "LC-ωPBE-D3(BJ)": -5.1, "ωB97M-V in C-PCM": -2.3}}], "another_path": {"mechanism": "oxidation in several steps", "points": ["the reactants' complex", {"point": "saddle 4", "what": "Between the two ends of its descents, As5–O6 forms, O6–O7 breaks, H13 moves from O4 to O9, H19 moves from O8 to O7 and H20 moves from O9 to O8.", "unstable_mode_per_cm": "539i", "that_mode_mostly_changes": ["O6–O7", "As5–O6"], "free_energy_at_25_C_kJ_per_mol": {"ωB97M-V": 125.3, "PBE0-D3(BJ)": 98.6, "r²SCAN-D4": 60.6, "LC-ωPBE-D3(BJ)": 146.6, "ωB97M-V in C-PCM": 127.8}, "energy_without_thermal_terms_by_ωB97M-V_kJ_per_mol": 64.2, "centre": "Si2", "centre's_charge": 1.66, "centre's_neighbours": [{"atoms": "Si2–As5", "group": "AsH₂(O), which leaves", "length_ang": 2.374, "bond_order": 0.84, "charge": 0.04}, {"atoms": "Si2–O1", "group": "OH", "length_ang": 1.639, "bond_order": 0.75, "charge": -0.91, "hydrogen_bonds_accepted": 0, "angle_from_the_leaving_atom": 117}, {"atoms": "Si2–O3", "group": "OH", "length_ang": 1.633, "bond_order": 0.77, "charge": -0.94, "hydrogen_bonds_accepted": 0, "angle_from_the_leaving_atom": 106}, {"atoms": "Si2–O4", "group": "OH", "length_ang": 1.632, "bond_order": 0.76, "charge": -0.94, "hydrogen_bonds_accepted": 0, "angle_from_the_leaving_atom": 106}], "other_changing_bonds": [{"atoms": "As5–O6", "length_ang": 2.425, "bond_order": 0.3}, {"atoms": "O6–O7", "length_ang": 1.757, "bond_order": 0.7}]}, {"point": "intermediate 3", "what": "an intermediate with the bond whole, after the oxidant has split", "molecules": "AsSiH₅O₄ + 4 H₂O", "free_energy_at_25_C_kJ_per_mol": {"ωB97M-V": -231.5, "PBE0-D3(BJ)": -236.0, "r²SCAN-D4": -242.2, "LC-ωPBE-D3(BJ)": -239.6, "ωB97M-V in C-PCM": -215.8}, "energy_without_thermal_terms_by_ωB97M-V_kJ_per_mol": -296.4, "centre": "Si2", "centre's_charge": 1.7, "centre's_neighbours": [{"atoms": "Si2–As5", "group": "AsH₂(O), which leaves", "length_ang": 2.473, "bond_order": 0.57, "charge": 0.8}, {"atoms": "Si2–O1", "group": "OH", "length_ang": 1.626, "bond_order": 0.78, "charge": -0.93, "hydrogen_bonds_accepted": 0, "angle_from_the_leaving_atom": 103}, {"atoms": "Si2–O3", "group": "OH", "length_ang": 1.622, "bond_order": 0.79, "charge": -0.93, "hydrogen_bonds_accepted": 0, "angle_from_the_leaving_atom": 103}, {"atoms": "Si2–O4", "group": "O", "length_ang": 1.57, "bond_order": 1.02, "charge": -1.07, "hydrogen_bonds_accepted": 2, "angle_from_the_leaving_atom": 102}]}, {"point": "saddle 5", "what": "Between the two ends of its descents, Si2–O10 forms and Si2–As5 breaks.", "unstable_mode_per_cm": "125i", "that_mode_mostly_changes": ["Si2–O10"], "free_energy_at_25_C_kJ_per_mol": {"ωB97M-V": -211.3, "PBE0-D3(BJ)": -205.7, "r²SCAN-D4": -213.7, "LC-ωPBE-D3(BJ)": -214.1, "ωB97M-V in C-PCM": -197.7}, "energy_without_thermal_terms_by_ωB97M-V_kJ_per_mol": -273.3, "centre": "Si2", "centre's_charge": 1.69, "centre's_neighbours": [{"atoms": "Si2–As5", "group": "AsH₂(O), which leaves", "length_ang": 2.522, "bond_order": 0.55, "charge": 0.81}, {"atoms": "Si2–O1", "group": "O", "length_ang": 1.573, "bond_order": 1.0, "charge": -1.07, "hydrogen_bonds_accepted": 2, "angle_from_the_leaving_atom": 99}, {"atoms": "Si2–O3", "group": "OH", "length_ang": 1.65, "bond_order": 0.72, "charge": -0.92, "hydrogen_bonds_accepted": 0, "angle_from_the_leaving_atom": 92}, {"atoms": "Si2–O4", "group": "OH", "length_ang": 1.635, "bond_order": 0.76, "charge": -0.93, "hydrogen_bonds_accepted": 0, "angle_from_the_leaving_atom": 91}, {"atoms": "Si2–O10", "group": "OH₂", "length_ang": 2.43, "bond_order": 0.17, "charge": -0.76, "hydrogen_bonds_accepted": 0, "angle_from_the_leaving_atom": 172}]}, "the products' complex"], "barrier_at_25_C_kJ_per_mol": {"ωB97M-V": 125.3, "PBE0-D3(BJ)": 98.6, "r²SCAN-D4": 60.6, "LC-ωPBE-D3(BJ)": 146.6, "ωB97M-V in C-PCM": 127.8}}, "net_reaction": {"about": "That bond's reaction with the neutral reagent, between separate molecules in the continuum with no explicit water, each at 1 mol/L but for water, which is pure. The path's own products may differ from these, as by taking up water. Against eight measured equilibria, ωB97M-V's net reactions are 28 kJ/mol (109%) too favourable for the four in which HF replaces a borate's OH, and 6 (47%) off on average for the rest.", "smiles": "OO + O[Si](O)(O)[AsH2] >> O + O[Si](O)(O)O[AsH2]", "free_energy_at_25_C_kJ_per_mol": {"ωB97M-V": -398.2, "PBE0-D3(BJ)": -377.6, "r²SCAN-D4": -385.4, "LC-ωPBE-D3(BJ)": -389.8, "CCSD(T)": -403.2, "ωB97M-V in C-PCM": -389.8}, "energy_without_thermal_terms_by_ωB97M-V_kJ_per_mol": -413.4}, "other_saddles_or_held_points": {"about": "These are the structures' own B3LYP-D4 energies, with no thermal terms, above the reactants' complex. None is on the paths above.", "list": [{"between": ["the products' complex", "intermediate 1"], "is_a_saddle": true, "energy_kJ_per_mol": 71.7, "changing_bonds_ang": ["Si–As 2.59", "As–O 2.76", "O–O 1.63", "O–H 1.50", "O–H 1.04"]}]}, "starts_in_the_search": 6487, "series": ["Si(OH)₃ bound to a dopant, in which what changes is the group that leaves", "Si(OH)₃–AsH₂ with each etchant"], "structures_ang": {"the separate cluster": ["O 0.203 -0.043 -1.930", "Si 0.208 0.272 -0.313", "O -0.180 1.840 0.026", "O 1.807 0.113 0.031", "As -1.295 -1.162 0.819", "H -0.650 -0.115 -2.384", "H -1.116 2.091 0.067", "H 2.094 0.246 0.947", "H -0.417 -2.383 0.568", "H -0.653 -0.860 2.169"], "the reactants' complex": ["O -0.820 0.501 1.101", "Si -1.216 -1.036 0.655", "O -0.387 -2.075 1.606", "O -2.819 -1.206 1.003", "As -0.658 -1.365 -1.625", "O 1.708 1.357 1.650", "O 2.460 0.667 0.633", "O -1.148 2.467 -0.718", "O 2.248 -2.017 1.153", "O 1.363 1.608 -1.612", "H -1.031 1.237 0.469", "H 0.600 -2.119 1.461", "H -3.265 -2.019 0.722", "H -1.584 -2.570 -1.759", "H -1.724 -0.381 -2.099", "H 0.793 0.983 1.544", "H 2.084 1.029 -0.225", "H -1.211 3.376 -0.381", "H -1.889 2.371 -1.338", "H 2.478 -2.511 0.351", "H 2.366 -1.065 0.911", "H 0.476 1.945 -1.352", "H 1.174 0.822 -2.150"], "saddle 1": ["O -0.178 1.687 0.652", "Si -0.557 1.137 -0.896", "O 0.317 1.845 -2.146", "O -1.972 2.110 -0.990", "As -1.622 -1.004 -1.148", "O 2.305 0.732 -0.791", "O 1.049 -0.001 -0.760", "O -0.551 -3.240 1.236", "O 1.442 -1.453 1.132", "O 0.875 0.471 2.852", "H -0.812 2.347 0.972", "H -0.082 2.653 -2.501", "H -2.557 1.916 -1.735", "H -0.866 -1.415 -2.402", "H -2.827 -0.480 -1.915", "H 2.090 1.389 -1.489", "H 1.215 -0.744 0.169", "H -1.130 -2.814 0.572", "H -0.328 -4.104 0.853", "H 1.291 -0.832 1.904", "H 0.734 -2.157 1.188", "H 1.649 0.969 3.156", "H 0.516 0.986 2.086"], "intermediate 1": ["O -0.331 1.389 -0.352", "Si 1.069 0.334 -0.702", "O 1.288 0.168 0.968", "O 1.866 1.619 -1.441", "As -0.409 -1.195 -1.852", "O 3.622 -0.630 -0.413", "O 2.339 -0.882 -1.097", "O -2.999 -1.596 0.357", "O -0.429 0.263 3.051", "O -2.154 0.725 1.195", "H -0.671 1.855 -1.130", "H 2.034 -0.404 1.201", "H 2.690 1.371 -1.882", "H 0.535 -1.856 -2.844", "H -0.915 -0.160 -2.848", "H 4.194 -0.350 -1.148", "H -0.236 1.024 3.621", "H -2.358 -1.760 -0.368", "H -3.868 -1.572 -0.077", "H -1.604 0.547 2.035", "H 0.279 0.264 2.354", "H -1.408 1.013 0.484", "H -2.533 -0.165 0.889"], "saddle 2": ["O -0.334 1.434 -0.304", "Si 1.089 0.365 -0.692", "O 1.303 0.187 0.974", "O 1.830 1.684 -1.418", "As -0.406 -1.148 -1.827", "O 3.667 -0.499 -0.484", "O 2.372 -0.811 -1.116", "O -3.038 -1.548 0.348", "O -0.380 0.421 3.105", "O -2.132 0.803 1.187", "H -0.671 1.940 -1.058", "H 2.024 -0.414 1.209", "H 2.658 1.470 -1.872", "H 0.542 -1.801 -2.819", "H -0.905 -0.103 -2.816", "H 4.216 -0.272 -1.255", "H 0.297 0.315 2.389", "H -2.391 -1.717 -0.369", "H -3.899 -1.512 -0.098", "H -1.616 0.618 2.030", "H -0.408 -0.434 3.561", "H -1.293 1.094 0.435", "H -2.524 -0.072 0.889"], "intermediate 2": ["O -0.664 0.925 -0.070", "Si 0.931 -0.091 -0.355", "O 1.296 1.077 -1.494", "O 1.299 0.287 1.244", "As -0.425 -2.029 -0.754", "O 3.608 -0.456 -0.256", "O 2.351 -1.119 -0.631", "O -0.335 -0.288 3.389", "O -1.963 1.681 -2.254", "O -2.391 -0.062 1.638", "H -1.154 1.192 -0.904", "H 2.079 0.874 -2.026", "H 2.164 -0.048 1.525", "H 0.503 -2.714 -1.747", "H -1.253 -1.360 -1.844", "H 4.020 -0.294 -1.123", "H -1.513 1.353 -3.049", "H 0.291 -0.036 2.668", "H -0.278 0.430 4.038", "H -2.621 -0.957 1.342", "H -2.847 1.281 -2.291", "H -1.751 -0.195 2.384", "H -1.349 0.546 0.570"], "saddle 3": ["O 0.309 -0.665 1.491", "Si -0.898 -1.300 0.269", "O -1.392 -2.443 1.376", "O 0.378 -1.716 -0.718", "As -2.668 -1.831 -1.444", "O -1.115 1.371 1.136", "O -1.685 0.206 0.198", "O 2.751 -0.443 0.867", "O 0.298 2.709 -0.828", "O 2.569 1.234 -1.219", "H 0.015 0.237 1.771", "H -2.122 -3.014 1.094", "H 0.150 -2.133 -1.560", "H -2.490 -0.639 -2.375", "H -3.892 -1.246 -0.755", "H -1.943 1.635 1.575", "H 1.739 1.763 -1.094", "H 3.248 0.007 1.567", "H 2.740 0.187 0.093", "H -0.245 2.337 -0.096", "H 0.511 3.613 -0.550", "H 2.427 0.730 -2.035", "H 1.316 -0.599 1.237"], "the products' complex": ["O -0.971 -2.034 0.433", "Si -0.169 -1.136 1.536", "O -1.012 0.147 2.069", "O 0.071 -2.037 2.887", "As 2.573 -1.625 0.049", "O -0.742 1.459 -1.710", "O 1.251 -0.610 0.895", "O 1.385 1.914 -0.114", "O -2.599 1.371 0.291", "O -0.622 -1.249 -2.109", "H -0.862 -1.779 -0.525", "H -1.608 0.625 1.429", "H 0.628 -2.826 2.819", "H 3.684 -0.649 0.427", "H 2.376 -0.969 -1.318", "H -0.782 2.068 -2.463", "H 1.363 1.031 0.333", "H 0.064 1.714 -1.184", "H 1.171 2.554 0.582", "H -2.003 1.489 -0.490", "H -2.848 2.269 0.560", "H 0.293 -1.465 -2.349", "H -0.640 -0.262 -2.045"], "saddle 4": ["O -1.413 -3.005 -2.295", "Si -0.855 -1.712 -1.456", "O -1.826 -0.432 -1.749", "O 0.682 -1.543 -1.980", "As -0.732 -1.922 0.906", "O 0.202 0.089 1.889", "O 0.891 1.607 2.441", "O 1.120 2.632 -0.038", "O 2.013 0.077 -0.287", "O -1.484 1.537 0.031", "H -2.354 -3.226 -2.229", "H -1.736 0.351 -1.132", "H 1.256 -0.939 -1.439", "H -2.181 -2.117 1.289", "H -0.242 -3.343 1.095", "H 0.914 -0.020 1.209", "H 0.098 1.911 2.914", "H 1.601 3.471 -0.105", "H 1.063 2.415 0.933", "H 1.848 1.048 -0.375", "H 2.968 -0.023 -0.157", "H -1.093 1.034 0.776", "H -0.739 2.110 -0.241"], "intermediate 3": ["O -0.644 -2.074 1.064", "Si -0.724 -0.497 0.677", "O -2.136 0.051 1.257", "O 0.572 0.384 0.777", "As -1.111 -0.560 -1.764", "O -2.423 2.697 1.090", "O 1.680 -3.190 0.278", "O 0.346 -1.102 -2.643", "O 2.349 -0.751 -0.832", "O 0.222 3.014 0.505", "H 0.203 -2.546 0.828", "H 1.149 -0.961 -2.075", "H 0.423 2.040 0.620", "H -1.447 0.757 -2.408", "H -2.137 -1.497 -2.329", "H -2.296 1.040 1.227", "H 2.120 -2.405 -0.122", "H 3.162 -0.260 -1.023", "H -2.647 3.105 1.941", "H 1.815 -0.206 -0.182", "H 2.254 -3.458 1.013", "H -1.478 2.951 0.919", "H 0.749 3.467 1.180"], "saddle 5": ["O -0.870 0.517 -0.500", "Si 0.442 -0.290 -0.180", "O 1.927 0.322 -0.554", "O 0.447 -1.571 0.836", "As 0.466 -1.822 -2.183", "O -1.369 1.123 -3.019", "O 0.166 -0.988 -3.739", "O -1.544 2.466 1.133", "O 0.491 -1.077 3.530", "O 0.761 1.090 1.795", "H -1.201 0.966 -2.041", "H 2.257 0.986 0.073", "H 0.447 -1.448 1.816", "H -0.575 -2.913 -2.183", "H 1.708 -2.581 -2.556", "H -0.401 -0.184 -3.571", "H -0.959 1.979 -3.215", "H -1.402 1.731 0.463", "H -2.339 2.215 1.625", "H 1.217 -1.459 4.048", "H -0.315 -1.265 4.037", "H 0.677 0.527 2.592", "H -0.030 1.677 1.794"]}, "run_times": ["search by a learned potential (OrbMol-v2) plus a model of solvation, 3 runs (11 to 23 atoms): 114 to 1,129 s each on 16 vCPUs (AMD EPYC).", "convergence of saddles, with the descents to their ends, by B3LYP-D4 in C-PCM water, in PySCF, 6 runs (23 atoms): 385 to 728 s each on 8 vCPUs (AMD EPYC, Intel Xeon).", "relaxation of the lowest candidates by B3LYP-D4 in C-PCM water, in PySCF, 5 runs (23 atoms): 338 to 559 s each on 8 vCPUs (AMD EPYC, Intel Xeon).", "vibrations by B3LYP-D4 in C-PCM water, in PySCF, 10 runs (23 atoms): 496 to 740 s each on 16 vCPUs (AMD EPYC, Intel Xeon).", "def2-TZVPD single points in PySCF, in four functionals in SMD water, and in ωB97M-V also in C-PCM and a vacuum, 16 runs (3 to 23 atoms): 18 to 944 s each on 4 vCPUs (AMD EPYC, Intel Xeon).", "search by a learned potential (OrbMol-v2) plus a model of solvation, 3 runs (3 to 10 atoms): 10 to 208 s each on 4 vCPUs (AMD EPYC).", "relaxation of the lowest candidates by B3LYP-D4 in C-PCM water, in PySCF, 5 runs (3 to 13 atoms): 17 to 226 s each on 4 vCPUs (AMD EPYC, Intel Xeon).", "vibrations by B3LYP-D4 in C-PCM water, in PySCF, 5 runs (3 to 13 atoms): 7 to 335 s each on 4 vCPUs (AMD EPYC, Intel Xeon)."]}